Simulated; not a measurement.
{"formula": "Ca5(AsO4)3(O2)", "space_group": "P6_3/m", "property": "phonon spectrum", "method": {"name": "harmonic phonons by finite displacements in r²SCAN", "program": "The DFT code for the forces and phonopy 4.13 for the interpolation, with our own scripts for the force constants and sums"}, "notes": ["The force constants are from frozen waves at 4 distinct wavevectors, on a superlattice that is at least 13 Å across.", "The electrons are smeared by 0.15 eV, which weakens any anomaly that comes from the Fermi surface.", "The zone's boundary is listed only where a wave doubles the cell.", "The k-points can move a metal's low modes far: in our tests a denser mesh raised one by half in one metal, and made a large imaginary one real in another.", "The spectrum is that of this magnetic state, and weak moments that the real metal lacks could hide an instability.", "The dispersion's lines are in the reciprocal axes of the conventional cell, and run from Γ up to the wave that doubles the primitive cell. A point with * is interpolated, which is least sure for the lowest branches, and can make a real mode imaginary. Only the lowest and the highest modes are listed, and … stands for the rest.", "r²SCAN can invent an imaginary mode in a magnetic metal: in our test it gave a stable ferromagnet (hcp Co) a large one, in two programs.", "A negative frequency is an imaginary one.", "The remaining notes are on the crystal's structure and ground state.", "r²SCAN can give a metal moments that are too large, or that the real one lacks, and can choose the wrong order."], "caution": "Some of these results are doubtful; see the notes after them.", "structure": {"cell": {"a": 9.819, "c": 6.92}, "sites": [["Ca", "4f", "1/3", "2/3", 0.0029], ["Ca", "6h", 0.2518, 0.0109, 0.25], ["As", "6h", 0.4043, 0.3753, 0.25], ["O", "4e", 0, 0, 0.0949], ["O", "6h", 0.1651, 0.6648, 0.25], ["O", "6h", 0.5294, 0.1334, 0.25], ["O", "12i", 0.0901, 0.3445, 0.5562]], "relaxed_in": "r²SCAN", "starting_structure": "a calculated one from the Alexandria database"}, "values": {"has_imaginary_modes": null, "most_imaginary_frequency_cm-1": null, "most_imaginary_at": null, "highest_frequency_cm-1": null, "optical_frequencies_at_gamma_cm-1": null, "frequencies_at_zone_boundary_cm-1": null, "dispersion_cm-1": null, "density_of_states": null, "mean_frequency_cm-1": null, "zero_point_energy_meV_per_atom": null, "vibrational_entropy_J_per_K_mol_atoms": null, "isochoric_heat_capacity_J_per_K_mol_atoms": null}, "ground_state": {"method": "r²SCAN", "program": "dft", "energy_above_hull_meV_per_atom": 0, "magnetic_order": "ferromagnetic", "kind_of_order_is_decided_in_this_method": false}, "notes_on_the_results": {"notes": ["Those differ slightly, which adds to the error of any difference between the runs, and can by itself fail a check.", "Harmonic force constants are symmetric, but those from this crystal's frozen waves depart from that by up to 1.9 eV/Å², where under 0.01 is usual. So the waves' forces are unsound, perhaps because the electrons didn't keep one state as the atoms moved, and they don't show whether the crystal would distort. None of the spectrum's numbers counts as a value.", "The imaginary modes weren't calculated again with more k-points, although too few can make one where the bands are steep.", "There are imaginary modes at 2 of the 4 wavevectors that were calculated. The lowest calculated mode is 934i cm⁻¹ at M. It has 95% of its kinetic energy on O, and moves the atoms mostly perpendicular to c. O moves furthest.", "The sums over the modes don't count as values, since they need every mode to be real. With every imaginary mode, which is 3.7% of all, taken as a real one of the same size, the sums over the zone give a mean frequency of 374 cm⁻¹, a zero-point energy of 69.6 meV per atom, and at 298 K an entropy of 21.2 and a heat capacity of 18.7 J/(K·mol of atoms). The lowest gap in the spectrum runs from 519 to 804 cm⁻¹.", "It's calculated as a metal, without LO–TO splitting, so if the real crystal has a gap, the top of each band of modes may be too low.", "The forces are those of its calculated ferromagnetic order at 0 K.", "The remaining notes are on the crystal's structure and ground state.", "The magnetic order is undecided, since the lowest states are too close to rank with confidence.", "The crystal's O₂ or O₃ groups have unpaired electrons, which r²SCAN spreads into a band. The superoxides of K, Rb and Cs are really insulators (Kováčik et al., 2012, arXiv:1206.1423), and this crystal may well be one too."], "on_the_method": {"known_error": "This calculation's forces are unsound, so the errors that the method had in our tests don't apply to it."}}, "run_times": {"this_property": ["r²SCAN single point, 99 runs (spin-polarised): from 52 s (44 atoms, 96 k-points) to 2.2 h (88 atoms, 48 k-points) on 16 vCPUs, summing to 48 h.", "r²SCAN single point, 11 runs (88 atoms, 48 k-points, spin-polarised): 24 to 46 min each on 16 vCPUs (Intel Xeon), summing to 5.8 h.", "phonopy, phonon spectrum and thermal properties from given force constants (44 atoms): 3 s on 4 vCPUs (AMD EPYC).", "phonopy, phonon density of states from given force constants (44 atoms): 2 s on 4 vCPUs (AMD EPYC).", "phonopy, phonon dispersion from given force constants (44 atoms): 2 s on 4 vCPUs (AMD EPYC).", "Together these used 866 vCPU-hours."]}}